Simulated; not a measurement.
{"formula": "Ca6MgNi2", "space_group": "Immm", "property": "plasma frequency and Fermi velocity", "method": {"name": "r²SCAN", "program": "The DFT code and BoltzTraP2 26.3.1", "known_error": "In our tests on 28 metals, its plasma frequencies missed the measured ones by 13% in the median and were mostly too high, most of all in the magnets Fe and FeSn, at 1.7 and 2.6 times the measured."}, "notes": ["BoltzTraP2 interpolated the bands from 1245 irreducible k-points. The sums over the Fermi surface are at 300 K, without spin–orbit coupling. The plasma frequency is Drude's, unscreened. All electrons are taken to have one mean free path λ, which isn't calculated. Correlations that make electrons heavier are left out."], "structure": {"cell": {"a": 9.892, "b": 10.135, "c": 10.694}, "sites": [["Ca", "8l", 0, 0.2135, 0.2276], ["Ca", "8m", 0.3081, 0, 0.3212], ["Ca", "8n", 0.2966, 0.1823, 0], ["Mg", "2a", 0, 0, 0], ["Mg", "2c", 0.5, 0.5, 0], ["Ni", "4g", 0, 0.3849, 0], ["Ni", "4j", 0.5, 0, 0.1076]], "relaxed_in": "r²SCAN", "starting_structure": "a calculated one from the Alexandria database"}, "values": {"plasma_frequency_eV": 2.52, "rms_fermi_velocity_1e5_m_per_s": 3.18, "resistivity_times_mean_free_path_1e-16_ohm_m2": 26.6, "lowest_plasma_frequency_eV": 2.43, "highest_plasma_frequency_eV": 2.66, "resistivity_times_mean_free_path_along_best_axis_1e-16_ohm_m2": 24.1, "resistivity_times_mean_free_path_along_worst_axis_1e-16_ohm_m2": 28.3}, "ground_state": {"method": "r²SCAN", "program": "dft", "energy_above_hull_meV_per_atom": 45, "magnetic_order": "none"}, "notes_on_the_results": {"notes": ["The plasma frequency is 2.66 eV along b, 2.46 along c and 2.43 along a, with a root mean square of 2.52. On their own k-mesh, these sums have 0.71 states per eV and atom at the Fermi level.", "The resistivity times λ is 24.1 × 10⁻¹⁶ Ω m² along b, 27.8 along c and 28.3 along a, with a harmonic mean of 26.6."]}, "run_times": {"this_property": ["r²SCAN single point with band energies, 10 runs (18 atoms, 96 k-points): from 22 s (bands at 38 k-points) to 1.7 min (bands at 476 k-points) on 16 vCPUs (Intel Xeon), summing to 11 min.", "BoltzTraP2, band interpolation and Boltzmann transport, 5 runs (18 atoms): from 3 s (10 bands, 74 irreducible k-points) to 9 s (11 bands, 1,245 irreducible k-points) on 4 vCPUs (AMD EPYC), summing to 24 s.", "Together these used 3.1 vCPU-hours."]}}